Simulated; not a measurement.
{"material": "ZrO2 with Si on 6.25% of the cation sites, as a (001) film at -3% biaxial strain", "series": ["Fluorite oxides with 2 Si on cation sites, in a cell of 32 formula units, as a (001) film at -3% strain: the host changes", "ZrO2 with 2 Si on cation sites, in a cell of 32 formula units, as a (001) film: the strain changes", "ZrO2 with 2 X on cation sites, in a cell of 32 formula units, as a (001) film at -3% strain: the element X changes"], "method": "Plane-wave PAW DFT in our DFT code, with static nuclei, in a neutral periodic cell of 32 formula units, Zr30Si2O64. Structures were searched with the learned potential PET-MAD, which also proposed the steps, and relaxed on r²SCAN+rVV10's forces at the k-point (¼, ¼, ¼). Values in r²SCAN, PBEsol and LDA are each relaxed again in that functional, on its own lattice, and HSE06's are single points on the r²SCAN+rVV10 structures. Energies, gaps and charges are taken on four k-points that include Γ, after a search for lower electronic states, which also tries spin in the main method, and in the others if the gap is narrow. A gap is between the last filled and the first empty level there, a defect's included. The smooth cutoff is centred at 570 eV, or 510 eV in HSE06. The film is a bulk cell with no surfaces, whose plane is held at this strain from the same composition's stress-free polar phase (positive is tensile). It can stretch and shear out of that plane. The polar phase's long axis is a, its polar and spacer layers alternate along b, and its polar axis is c. Space groups are those of the pure oxides. The starting state was tested for a plateau by relaxing its atoms further, towards 0.001 eV/Å, and then its cell if they moved, and any fall of over 0.5 meV per formula unit was kept. The reversed states and any minimum on a route weren't tested so. The cations are in one fixed quasi-random arrangement. Coordinations are Hoppe's effective ones, with their weighted bond lengths. The dopants' and vacancies' sites aren't searched again in the reversed state, so it can differ in energy. Uniform reversal is a climbing elastic band on which the rows of anions along c are held in step, as is the ions' net shift along a and b. The atoms are otherwise free. A barrier is its top over the starting state. That top wasn't tested for a second unstable direction, so a lower way may lie beside it. The polarisation is half the charge that a reversal moves along c, by Berry phases. Those phases, and the images' and the reversed state's energies, are at (¼, ¼, ¼). The steepest slope is the field along c at which the band's own path would run downhill throughout. Nothing is relaxed in a field, so it only estimates the intrinsic coercive field. Real films switch by nuclei and moving walls, at lower fields. The free path holds no atoms, and its barrier depends on the cell's size. It was searched with PET-MAD, on which its way between the saddles rests. The other methods have only the saddle that is highest in the main one.", "known_errors": ["The checks against measurements give mean differences, for r²SCAN+rVV10 unless another method is named. Our marks were set beforehand. A value's is in brackets, and changes between compositions or stresses have to be within 50% of their size, with 80% going the right way.", "The polarisation by the tetragonal route, against spontaneous ones inferred from Y-doped HfO2 films: 12% off on 3 values (mark 20%). This met our marks.", "That polarisation, against √3 times the remanent one of (111) HfO2 films with Ce, Y or Zr: 2.1 times as large on 5 values (mark 20%); the changes are 46% off; 2 of 2 go the right way. This missed our marks. A remanent value counts only the part of a film that is polar and switches.", "The steepest slope of a uniform reversal's energy against its polarisation, on the route where it's least, against the coercive fields along c of (111) HfO2 films with Ce, Y or Zr: 7.7 times as large on 5 values (mark 50%). This missed our marks. Films switch by nuclei and moving walls.", "Barriers have no measured values. Other dopants weren't checked, nor the effects of vacancies or strain.", "VASP's r²SCAN+rVV10 differs by 4% on 22 barriers (of 74 meV per formula unit on average).", "In undoped crystals, on 24 barriers (of 106 meV per formula unit on average), the differences from the RPA are 5% for r²SCAN+rVV10, 7% for r²SCAN, 5% for PBEsol, 9% for LDA and 12% for HSE06.", "The free path is searched twice, the second time harder, and the lower sound one is kept. ", "Our DFT code warns that the Berry phases' mesh is coarse, but 2×2×4 k-points changed 15 polarisations by 0.3% at most.", "Another quasi-random arrangement of the dopants changed 48 uniform barriers by 11% on average, and 37 meV per formula unit at most."], "doubts": ["Some of these results are doubtful; see the notes after them."], "starting_state": {"r²SCAN+rVV10": {"a_b_c_A": [5.147, 4.897, 5.167], "angles_deg": [91.5, 90.0, 90.0], "volume_per_cation_site_A3": 32.55, "by_element": {"Si": {"coordination": 4.6, "bond_A": 1.739, "bader_charge_e": 3.29}, "Zr": {"coordination": 6.6, "bond_A": 2.123, "bader_charge_e": 2.68}, "O": {"coordination": 3.1, "bond_A": 2.072, "bader_charge_e": -1.36}}, "mean_anion_shifts_from_fluorite_A": {"tetragonal_along_a": 0.341, "polar_along_c": 0.283, "antipolar_along_c": 0.354}, "mean_stress_in_the_plane_GPa": -10.8}, "gap_eV": {"r²SCAN+rVV10": 4.21, "HSE06": 5.35}}, "uniform_reversal": {"by the tetragonal structure": {"motion": "The threefold oxygens go back through their fluorite sites, and the same layers end polar.", "barrier_meV_per_formula_unit": {"r²SCAN+rVV10": 67.2, "r²SCAN": 70.6, "PBEsol": 59.5, "LDA": 51.5, "HSE06": 62.0}, "polarisation_uC_per_cm2": {"r²SCAN+rVV10": 57.8, "r²SCAN": 56.6, "PBEsol": 58.2, "LDA": 58.6}, "steepest_slope_as_a_field_there_and_back_MV_per_cm": {"LDA": [22.0, 25.2]}, "reversed_state's_energy_meV_per_formula_unit": {"r²SCAN+rVV10": 13.8, "r²SCAN": 14.4, "PBEsol": 13.1, "LDA": 13.2}, "no_field": "In r²SCAN+rVV10, r²SCAN and PBEsol the band takes another way, or is too irregular for one.", "r²SCAN+rVV10": {"tetragonal_minimum": "a distorted one, in which only 60% of the Hf and Zr that could have eight bonds keep them", "note": "A structure on the way lies below both polar states, so they're only metastable against it.", "anions'_mean_travel_against_the_cations_A": 0.578, "effective_charge_of_an_anion_over_that_travel_e": -2.03, "images": {"charge_switched_uC_per_cm2": [0.0, 3.9, 6.8, 13.3, 22.7, 31.4, 42.0, 51.0, 55.0, 56.1, 56.7, 58.3, 63.2, 73.1, 86.3, 98.3, 104.6, 109.4, 112.1, 115.6], "energy_meV_per_formula_unit": [0.0, 16.0, 29.1, 46.8, 59.0, 51.0, 20.0, -23.4, -47.0, -57.8, -63.0, -56.1, -32.2, 12.8, 55.5, 67.8, 56.9, 40.3, 29.7, 13.8], "largest_force_left_eV_per_A": 0.04}}, "top": {"r²SCAN+rVV10": {"a_b_c_A": [5.147, 4.897, 5.17], "angles_deg": [89.0, 89.5, 90.0], "volume_per_cation_site_A3": 32.57, "by_element": {"Si": {"coordination": 4.3, "bond_A": 1.726, "bader_charge_e": 3.3}, "Zr": {"coordination": 6.5, "bond_A": 2.112, "bader_charge_e": 2.69}, "O": {"coordination": 3.0, "bond_A": 2.063, "bader_charge_e": -1.36}}, "mean_anion_shifts_from_fluorite_A": {"tetragonal_along_a": 0.331, "polar_along_c": -0.203, "antipolar_along_c": -0.201}, "mean_stress_in_the_plane_GPa": -13.0}, "gap_eV": {"r²SCAN+rVV10": 4.2, "HSE06": 5.35}}}, "with the layers changing roles": {"motion": "The spacer layers turn polar as the polar ones turn into spacers. Halfway is the Pbcn structure, or the tetragonal one where the antipolar shift vanishes.", "barrier_meV_per_formula_unit": {"r²SCAN+rVV10": 47.5, "r²SCAN": 46.4, "PBEsol": 40.2, "LDA": 34.1, "HSE06": 43.6}, "polarisation_uC_per_cm2": {"r²SCAN+rVV10": 56.7, "r²SCAN": 55.5, "PBEsol": 57.2, "LDA": 57.5}, "steepest_slope_as_a_field_there_and_back_MV_per_cm": {"r²SCAN+rVV10": [15.0, 15.0], "r²SCAN": [14.2, 14.1], "PBEsol": [12.9, 12.9], "LDA": [13.3, 13.2]}, "reversed_state's_energy_meV_per_formula_unit": {"r²SCAN+rVV10": 0.0, "r²SCAN": 0.0, "PBEsol": 0.0, "LDA": 0.0}, "antipolar_shift_near_halfway_A": {"r²SCAN+rVV10": 0.06, "r²SCAN": 0.05, "PBEsol": 0.05, "LDA": 0.05}, "r²SCAN+rVV10": {"anions'_mean_travel_against_the_cations_A": 0.567, "effective_charge_of_an_anion_over_that_travel_e": -2.03, "images": {"charge_switched_uC_per_cm2": [0.0, 7.7, 14.1, 21.7, 30.6, 43.2, 56.8, 70.2, 82.9, 92.0, 99.6, 105.9, 113.4], "energy_meV_per_formula_unit": [0.0, 15.6, 30.1, 43.0, 47.6, 40.3, 33.5, 40.2, 47.6, 42.9, 29.7, 15.3, 0.0], "largest_force_left_eV_per_A": 0.05}}, "top": {"r²SCAN+rVV10": {"a_b_c_A": [5.147, 4.897, 5.137], "angles_deg": [90.8, 89.6, 90.0], "volume_per_cation_site_A3": 32.36, "by_element": {"Si": {"coordination": 5.7, "bond_A": 1.815, "bader_charge_e": 3.31}, "Zr": {"coordination": 6.4, "bond_A": 2.112, "bader_charge_e": 2.69}, "O": {"coordination": 3.1, "bond_A": 2.076, "bader_charge_e": -1.36}}, "mean_anion_shifts_from_fluorite_A": {"tetragonal_along_a": 0.32, "polar_along_c": -0.123, "antipolar_along_c": 0.147}, "mean_stress_in_the_plane_GPa": -13.0}, "gap_eV": {"r²SCAN+rVV10": 4.48, "HSE06": 5.63}}}, "across the cation planes": {"motion": "The threefold oxygens go on through a plane of cations, by the Pbcm structure. That moves charge the opposite way to the other two routes.", "barrier_meV_per_formula_unit": {"r²SCAN+rVV10": 120.3, "r²SCAN": 133.1, "PBEsol": 118.2, "LDA": 111.8, "HSE06": 150.7}, "polarisation_uC_per_cm2": {"r²SCAN+rVV10": 70.5, "r²SCAN": 70.8, "PBEsol": 70.7, "LDA": 72.5}, "steepest_slope_as_a_field_there_and_back_MV_per_cm": {"r²SCAN+rVV10": [23.3, 23.2], "r²SCAN": [24.1, 24.0], "PBEsol": [22.3, 22.1], "LDA": [23.3, 21.7]}, "reversed_state's_energy_meV_per_formula_unit": {"r²SCAN+rVV10": 0.3, "r²SCAN": 0.3, "PBEsol": 0.4, "LDA": 0.4}, "r²SCAN+rVV10": {"anions'_mean_travel_against_the_cations_A": 0.725, "effective_charge_of_an_anion_over_that_travel_e": -1.97, "images": {"charge_switched_uC_per_cm2": [0.0, 7.8, 16.1, 27.7, 39.7, 56.0, 69.8, 84.9, 100.5, 112.6, 124.6, 133.0, 140.9], "energy_meV_per_formula_unit": [0.0, 22.0, 40.8, 80.5, 94.7, 114.6, 120.5, 114.5, 95.7, 80.8, 41.2, 22.1, 0.3], "largest_force_left_eV_per_A": 0.03}}, "top": {"r²SCAN+rVV10": {"a_b_c_A": [5.147, 4.897, 5.115], "angles_deg": [90.0, 89.5, 90.0], "volume_per_cation_site_A3": 32.23, "by_element": {"Si": {"coordination": 4.5, "bond_A": 1.753, "bader_charge_e": 3.28}, "Zr": {"coordination": 6.3, "bond_A": 2.121, "bader_charge_e": 2.67}, "O": {"coordination": 2.9, "bond_A": 2.066, "bader_charge_e": -1.35}}, "mean_anion_shifts_from_fluorite_A": {"tetragonal_along_a": 0.368, "polar_along_c": 0.636, "antipolar_along_c": 0.637}, "mean_stress_in_the_plane_GPa": -5.9}, "gap_eV": {"r²SCAN+rVV10": 4.12, "HSE06": 5.25}}}}, "easiest_uniform_route": {"r²SCAN+rVV10": "with the layers changing roles", "r²SCAN": "with the layers changing roles", "PBEsol": "with the layers changing roles", "LDA": "with the layers changing roles", "HSE06": "with the layers changing roles"}, "lowest_free_path_found": {"search": "PET-MAD relaxed 14 paths, towards 3 reversed states. The one that was kept, by its r²SCAN+rVV10 top, began as the route with the layers changing roles, taken as a moving front. It has 6 high summits in PET-MAD, of which r²SCAN+rVV10 refined 1.", "barrier_meV_per_formula_unit": {"r²SCAN+rVV10": 16.7, "r²SCAN": 14.2, "PBEsol": 15.5, "HSE06": 11.9}, "PET-MAD": {"deepest_well_on_the_way_under_both_polar_states_meV_per_formula_unit": 41}, "r²SCAN+rVV10": {"barrier_eV_per_cell": 0.53, "barrier_over_the_lowest_uniform_one": 0.35, "rows_of_oxygen_at_the_top": {"under a fifth of the way": 0, "on their way": 4, "over four fifths of the way": 12}}, "top": {"r²SCAN+rVV10": {"a_b_c_A": [5.147, 4.897, 5.163], "angles_deg": [91.1, 90.2, 90.0], "volume_per_cation_site_A3": 32.52, "by_element": {"Si": {"coordination": 4.4, "bond_A": 1.725, "bader_charge_e": 3.3}, "Zr": {"coordination": 6.6, "bond_A": 2.118, "bader_charge_e": 2.69}, "O": {"coordination": 3.1, "bond_A": 2.067, "bader_charge_e": -1.36}}, "mean_anion_shifts_from_fluorite_A": {"tetragonal_along_a": 0.343, "polar_along_c": -0.222, "antipolar_along_c": 0.248}, "mean_stress_in_the_plane_GPa": -12.6}, "gap_eV": {"r²SCAN+rVV10": 4.23, "HSE06": 5.37}}}, "r²SCAN+rVV10_structure_at_the_top_with_the_layers_changing_roles": {"cell_A": [[10.294, 0.0, 0.0], [0.0, 9.794, 0.0], [0.066, -0.148, 10.273]], "fractional_positions": {"Si": "0.0326 0.0055 0.0138; 0.2172 0.5094 0.2755", "Zr": "0.0138 0.9951 0.5315; 0.9866 0.2309 0.2559; 0.9900 0.2625 0.7795; 0.0120 0.4954 0.0326; 0.0110 0.4991 0.5182; 0.9853 0.7582 0.2715; 0.9914 0.7704 0.7906; 0.2342 0.9942 0.2772; 0.2464 0.0066 0.7737; 0.2596 0.2721 0.0419; 0.2647 0.2609 0.5204; 0.2393 0.4973 0.7742; 0.2539 0.7539 0.0223; 0.2636 0.7504 0.5243; 0.4988 0.0011 0.0285; 0.5066 0.9940 0.5272; 0.5011 0.2524 0.2797; 0.4897 0.2605 0.7804; 0.5061 0.5029 0.0308; 0.5166 0.4921 0.5293; 0.4911 0.7423 0.2755; 0.4949 0.7573 0.7757; 0.7356 0.9876 0.2793; 0.7418 0.0053 0.7758; 0.7469 0.2479 0.0216; 0.7669 0.2539 0.5249; 0.7510 0.4970 0.2719; 0.7448 0.5000 0.7786; 0.7475 0.7574 0.0254; 0.7654 0.7568 0.5332", "O": "0.1535 0.1089 0.1093; 0.0899 0.1129 0.3740; 0.1680 0.1051 0.6166; 0.0688 0.1058 0.8761; 0.1069 0.3737 0.1681; 0.1789 0.3917 0.3992; 0.1098 0.3629 0.6515; 0.1398 0.3684 0.9083; 0.1716 0.6076 0.1350; 0.0820 0.5948 0.3482; 0.1705 0.6000 0.6129; 0.0918 0.6227 0.8861; 0.0795 0.8835 0.1445; 0.1393 0.8583 0.4025; 0.1144 0.8625 0.6607; 0.1429 0.8903 0.9191; 0.4075 0.1573 0.1259; 0.3411 0.1279 0.3777; 0.4116 0.1367 0.6371; 0.3302 0.1505 0.8832; 0.3401 0.4140 0.1744; 0.4180 0.3610 0.4175; 0.3616 0.3874 0.6529; 0.3878 0.3925 0.9041; 0.4155 0.6604 0.1119; 0.3225 0.6174 0.3593; 0.4172 0.6414 0.6246; 0.3367 0.6453 0.8718; 0.3432 0.8958 0.1433; 0.3905 0.8715 0.3988; 0.3601 0.8837 0.6486; 0.3922 0.8897 0.8952; 0.6566 0.1132 0.1364; 0.5881 0.1052 0.3820; 0.6640 0.1082 0.6247; 0.5854 0.1188 0.8861; 0.6026 0.3692 0.1475; 0.6609 0.3622 0.3948; 0.6136 0.3625 0.6521; 0.6395 0.3728 0.9008; 0.6567 0.6150 0.1362; 0.5860 0.5997 0.3747; 0.6670 0.6115 0.6311; 0.5911 0.6181 0.8850; 0.5919 0.8697 0.1487; 0.6413 0.8545 0.4005; 0.6111 0.8663 0.6492; 0.6433 0.8749 0.8987; 0.9186 0.1056 0.1028; 0.8396 0.1322 0.3738; 0.9167 0.1427 0.6283; 0.8251 0.1636 0.8617; 0.8560 0.3629 0.1468; 0.9120 0.3698 0.3943; 0.8613 0.3919 0.6459; 0.8916 0.4019 0.8993; 0.9016 0.6224 0.1346; 0.8434 0.6290 0.3910; 0.9248 0.6489 0.6303; 0.8358 0.6598 0.8713; 0.8359 0.8582 0.1653; 0.8918 0.8834 0.4030; 0.8636 0.8910 0.6553; 0.9065 0.9097 0.9227"}}, "notes_on_the_results": {"doubts": ["In LDA no saddle was found near the free path's top, so it has no value there.", "In PET-MAD the free path passes through a structure 41 meV per formula unit below both polar states. The barrier that is given counts from the start, and the climb out of that structure is larger."]}, "run_times": ["tighter r²SCAN+rVV10 relaxations of the phases in our DFT code, 6 runs (96 atoms): 59 to 234 s each on 8 vCPUs (Intel Xeon).", "one route's r²SCAN+rVV10 relaxations and elastic bands in our DFT code, with starts and steps from PET-MAD, 4 runs (96 atoms): 892 to 1,705 s each on 8 vCPUs (AMD EPYC, Intel Xeon).", "a search for paths with PET-MAD, and its r²SCAN+rVV10 saddles in our DFT code, 2 runs (96 atoms): 1,861 to 1,886 s each on 16 vCPUs (AMD EPYC, Intel Xeon).", "r²SCAN+rVV10 single points in our DFT code, with a search for lower electronic states and Bader charges (96 atoms): 1,623 s on 8 vCPUs (Intel Xeon).", "the phases, bands and saddle relaxed again in r²SCAN, in our DFT code, with steps from PET-MAD (96 atoms): 2,050 s on 8 vCPUs (Intel Xeon).", "tighter r²SCAN relaxations of the phases in our DFT code (96 atoms): 228 s on 8 vCPUs (AMD EPYC).", "r²SCAN single points in our DFT code, with a search for lower electronic states (96 atoms): 1,416 s on 8 vCPUs (Intel Xeon).", "the phases, bands and saddle relaxed again in PBEsol, in our DFT code, with steps from PET-MAD (96 atoms): 1,536 s on 8 vCPUs (Intel Xeon).", "tighter PBEsol relaxations of the phases in our DFT code (96 atoms): 290 s on 8 vCPUs (Intel Xeon).", "PBEsol single points in our DFT code, with a search for lower electronic states (96 atoms): 171 s on 8 vCPUs (Intel Xeon).", "the phases, bands and saddle relaxed again in LDA, in our DFT code, with steps from PET-MAD (96 atoms): 4,320 s on 8 vCPUs (Intel Xeon).", "tighter LDA relaxations of the phases in our DFT code (96 atoms): 387 s on 8 vCPUs (Intel Xeon).", "LDA single points in our DFT code, with a search for lower electronic states (96 atoms): 198 s on 8 vCPUs (Intel Xeon).", "HSE06 single points in our DFT code, with a search for lower electronic states (96 atoms): 3,199 s on 16 vCPUs (Intel Xeon).", "r²SCAN+rVV10 single points in our DFT code, with a search for lower electronic states and Berry phases (96 atoms): 3,217 s on 8 vCPUs (Intel Xeon).", "r²SCAN single points in our DFT code, with a search for lower electronic states and Berry phases (96 atoms): 1,774 s on 8 vCPUs (Intel Xeon).", "PBEsol single points in our DFT code, with a search for lower electronic states and Berry phases (96 atoms): 377 s on 8 vCPUs (AMD EPYC).", "LDA single points in our DFT code, with a search for lower electronic states and Berry phases (96 atoms): 1,162 s on 8 vCPUs (Intel Xeon)."]}